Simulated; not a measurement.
{"material": "amorphous Ga₂Si₂O₇ on Ge", "family": "amorphous insulators on silicon, germanium and other cubic channels", "design": {"channel": "Ge", "host": "Ga", "guest": "Si", "share": 0.5, "nitrogen": 0}, "what": "one cell of amorphous Ga₂Si₂O₇", "formula": "Ga22O77Si22", "method": "Quenched from the melt with the learned potential PET-MAD, which also gave the vibrations, and relaxed with its cell in r²SCAN (our DFT code). The gap with vibrations is from one snapshot, so its difference from the gap at rest is noisy. A gap is at Γ. It passes over one filled level for every 20 anions, and up to as many empty ones that are spread over fewer than ten atoms. The optical permittivity is from r²SCAN in VASP.", "check_against_measurements": {"summary": "This method failed its check, against internal photoemission from one group on 12 channels and photoemission from seven groups on silicon. Between channels, a change in the insulator's conduction edge over the channel's valence edge was 0.68 eV off (root mean square), where 0.5 was allowed and predicting no change gives 0.70. A change of insulator was 0.69 eV off for electrons, against 0.64, and 0.87 for holes, against 0.92. Without silica, both were about twice as far off as predicting no change. Against internal photoemission, the conduction edges of insulators other than silica lay 0.5 eV too low on silicon, on average, and 0.5 eV too high on germanium. Barriers for holes were 0.7 eV too high on average, and Al₂O₃'s and HfO₂'s on silicon 0.9 to 2.3 eV too high. Nine of the alloy channels weren't compared, SiGe among them. The channel's gap, which the barrier for electrons subtracts, is unchecked, as are the density, the permittivity and the bonds.", "properties": {}}, "caveats": ["By our own rule, a cell is partly crystallised if its cations' strongest Bragg peak is over half a perfect crystal's. Glassy ones have 0.15 to 0.4 of it, and some lie between.", "The hybrid's gaps of these glasses can miss those of real films by about 2 eV either way. Silica's is 9.9 eV against a measured 8.9 (Afanas'ev and Stesmans, 2000)."], "quench_ps": 14.1, "partly_crystallised": false, "density_g_cm3": 3.264, "optical_permittivity_zz": 2.507, "gap_ev": {"r2scan": 3.738, "hse06": 4.945, "dielectric_dependent_pbe0": 7.257, "dielectric_dependent_pbe0_with_vibrations": 6.892}, "cations": {"Ga": {"anions_around": 4.182, "median_bond_angstrom": 1.864}, "Si": {"anions_around": 4.0, "median_bond_angstrom": 1.624}}, "largest_force_left_ev_angstrom": 0.037, "structure_from_learned_potential": {"lattice_angstrom": [[11.984, 0.0, 0.0], [0.0, 11.984, 0.0], [0.0, 0.0, 11.984]], "sites_fractional": [["O", 0.7163, 0.1748, 0.8044], ["O", 0.3139, 0.4654, 0.2116], ["O", 0.43, 0.3995, 0.8582], ["O", 0.1773, 0.3344, 0.5441], ["O", 0.6688, 0.3278, 0.638], ["O", 0.6188, 0.6635, 0.2003], ["O", 0.2033, 0.2293, 0.3522], ["Si", 0.9959, 0.0099, 0.9216], ["O", 0.7915, 0.2472, 0.9929], ["O", 0.747, 0.0407, 0.1114], ["O", 0.5138, 0.6842, 0.4041], ["O", 0.5126, 0.8766, 0.6971], ["O", 0.8495, 0.5049, 0.2793], ["O", 0.5114, 0.1248, 0.3968], ["Ga", 0.149, 0.4526, 0.6496], ["O", 0.7205, 0.7003, 0.3984], ["Si", 0.7232, 0.8335, 0.3796], ["Ga", 0.6081, 0.9408, 0.5993], ["O", 0.1091, 0.0853, 0.8826], ["Si", 0.0519, 0.9795, 0.1632], ["O", 0.4917, 0.5633, 0.7202], ["Si", 0.324, 0.6725, 0.9251], ["Si", 0.3895, 0.087, 0.095], ["Ga", 0.8813, 0.8925, 0.5781], ["Si", 0.8289, 0.4321, 0.1712], ["O", 0.0154, 0.1982, 0.4629], ["Ga", 0.0918, 0.2292, 0.7968], ["O", 0.151, 0.5955, 0.5821], ["O", 0.0648, 0.1592, 0.6688], ["Ga", 0.9312, 0.4787, 0.4015], ["Ga", 0.9584, 0.4309, 0.7989], ["Ga", 0.7111, 0.1874, 0.6559], ["O", 0.3116, 0.435, 0.672], ["O", 0.9786, 0.4828, 0.6543], ["Si", 0.9596, 0.741, 0.3903], ["O", 0.1205, 0.8682, 0.1338], ["Ga", 0.2073, 0.7232, 0.652], ["O", 0.7054, 0.4657, 0.1223], ["O", 0.6265, 0.7102, 0.6004], ["O", 0.6423, 0.7293, 0.8148], ["Si", 0.1105, 0.2911, 0.4298], ["O", 0.2088, 0.0119, 0.3871], ["Ga", 0.3544, 0.9159, 0.6655], ["O", 0.8235, 0.2974, 0.2053], ["O", 0.9009, 0.5473, 0.8749], ["Ga", 0.0802, 0.7568, 0.8892], ["O", 0.3567, 0.446, 0.4304], ["O", 0.0556, 0.3985, 0.3736], ["O", 0.8936, 0.0769, 0.8692], ["Si", 0.4748, 0.1187, 0.5274], ["Ga", 0.3788, 0.279, 0.9206], ["O", 0.4406, 0.2981, 0.2929], ["Ga", 0.0702, 0.7286, 0.158], ["Ga", 0.6262, 0.941, 0.1149], ["O", 0.4896, 0.9997, 0.1075], ["O", 0.7161, 0.8843, 0.2533], ["O", 0.7996, 0.6478, 0.0561], ["O", 0.3329, 0.1043, 0.2176], ["Si", 0.6791, 0.5966, 0.0981], ["O", 0.1121, 0.3832, 0.7907], ["O", 0.0128, 0.6743, 0.0133], ["Ga", 0.8211, 0.0068, 0.2453], ["Si", 0.2981, 0.5936, 0.1682], ["O", 0.4284, 0.2062, 0.0378], ["O", 0.4463, 0.7348, 0.8998], ["O", 0.2978, 0.9904, 0.7875], ["O", 0.5951, 0.0961, 0.5986], ["Si", 0.5512, 0.2259, 0.316], ["Ga", 0.9954, 0.6341, 0.6235], ["O", 0.9854, 0.023, 0.0533], ["O", 0.5133, 0.4995, 0.2838], ["O", 0.9954, 0.9918, 0.5499], ["O", 0.5957, 0.6105, 0.9932], ["O", 0.2643, 0.2041, 0.8503], ["Si", 0.4021, 0.425, 0.3064], ["O", 0.8011, 0.1069, 0.3535], ["O", 0.4068, 0.0068, 0.5515], ["Ga", 0.69, 0.3872, 0.5072], ["O", 0.226, 0.7625, 0.9269], ["Si", 0.5099, 0.6336, 0.2775], ["O", 0.0823, 0.7021, 0.7459], ["O", 0.1747, 0.6309, 0.1955], ["Si", 0.9754, 0.1303, 0.5744], ["O", 0.0054, 0.8864, 0.8762], ["O", 0.6497, 0.295, 0.3837], ["O", 0.928, 0.2806, 0.8277], ["Si", 0.908, 0.5828, 0.0052], ["O", 0.0648, 0.7957, 0.4512], ["Si", 0.5791, 0.7325, 0.9372], ["O", 0.6436, 0.9038, 0.4571], ["O", 0.8393, 0.3648, 0.4592], ["Ga", 0.3379, 0.3513, 0.5425], ["O", 0.3013, 0.58, 0.8276], ["Si", 0.39, 0.4935, 0.7695], ["O", 0.2085, 0.8738, 0.6022], ["O", 0.3925, 0.6743, 0.2263], ["O", 0.9428, 0.6229, 0.4647], ["O", 0.9227, 0.4674, 0.0771], ["O", 0.3297, 0.5987, 0.0369], ["O", 0.9589, 0.7168, 0.2611], ["O", 0.6252, 0.8305, 0.0131], ["O", 0.7522, 0.9103, 0.6612], ["Ga", 0.1332, 0.928, 0.4832], ["Ga", 0.7266, 0.1968, 0.1156], ["Si", 0.826, 0.1949, 0.8749], ["Ga", 0.7388, 0.7587, 0.7022], ["O", 0.4183, 0.2311, 0.5716], ["Ga", 0.4995, 0.7162, 0.7099], ["O", 0.9589, 0.9526, 0.2557], ["O", 0.883, 0.7457, 0.6477], ["Si", 0.2509, 0.0681, 0.8812], ["O", 0.8589, 0.8414, 0.426], ["O", 0.1223, 0.0882, 0.2006], ["O", 0.6036, 0.1908, 0.1989], ["Si", 0.2196, 0.1066, 0.2922], ["Ga", 0.8043, 0.2534, 0.3574], ["O", 0.6357, 0.521, 0.4916], ["O", 0.3517, 0.7531, 0.6808], ["Si", 0.6229, 0.6491, 0.4777], ["O", 0.2941, 0.0417, 0.0054], ["O", 0.8453, 0.1395, 0.5978]]}, "structure_after_r2scan": {"lattice_angstrom": [[11.919, 0.013, 0.27], [0.013, 11.889, -0.047], [0.27, -0.047, 12.155]], "sites_fractional": [["O", 0.7131, 0.1607, 0.8018], ["O", 0.3144, 0.4637, 0.2149], ["O", 0.4417, 0.3962, 0.8474], ["O", 0.1778, 0.3331, 0.5468], ["O", 0.6766, 0.3292, 0.6424], ["O", 0.6088, 0.6722, 0.1982], ["O", 0.2104, 0.2273, 0.3558], ["Si", 0.0011, 0.019, 0.9291], ["O", 0.7691, 0.2496, 0.9881], ["O", 0.7487, 0.0395, 0.1098], ["O", 0.51, 0.686, 0.408], ["O", 0.5092, 0.878, 0.6927], ["O", 0.8544, 0.5021, 0.2784], ["O", 0.5064, 0.1206, 0.4014], ["Ga", 0.1465, 0.4512, 0.6523], ["O", 0.7186, 0.6947, 0.3923], ["Si", 0.7249, 0.8296, 0.3762], ["Ga", 0.61, 0.9409, 0.5963], ["O", 0.1114, 0.1025, 0.8856], ["Si", 0.0552, 0.9831, 0.1649], ["O", 0.4902, 0.5645, 0.7138], ["Si", 0.3276, 0.6682, 0.9318], ["Si", 0.3929, 0.0886, 0.089], ["Ga", 0.8828, 0.8918, 0.5708], ["Si", 0.827, 0.4351, 0.1704], ["O", 0.0191, 0.1982, 0.4658], ["Ga", 0.0682, 0.2275, 0.7938], ["O", 0.1519, 0.5944, 0.5828], ["O", 0.0569, 0.1523, 0.6693], ["Ga", 0.9329, 0.4754, 0.3975], ["Ga", 0.951, 0.4352, 0.8005], ["Ga", 0.7105, 0.1851, 0.6564], ["O", 0.3087, 0.4377, 0.6747], ["O", 0.9766, 0.4838, 0.6578], ["Si", 0.9623, 0.7365, 0.3895], ["O", 0.1243, 0.871, 0.1314], ["Ga", 0.2076, 0.7222, 0.6517], ["O", 0.7034, 0.4724, 0.1297], ["O", 0.6272, 0.7092, 0.5961], ["O", 0.643, 0.7262, 0.8087], ["Si", 0.1154, 0.2911, 0.4332], ["O", 0.2167, 0.0062, 0.382], ["Ga", 0.3496, 0.9162, 0.6693], ["O", 0.8189, 0.2984, 0.1995], ["O", 0.8982, 0.5542, 0.8781], ["Ga", 0.0858, 0.7596, 0.8898], ["O", 0.3491, 0.453, 0.4318], ["O", 0.0624, 0.3987, 0.3778], ["O", 0.8953, 0.0819, 0.8808], ["Si", 0.4737, 0.1233, 0.5328], ["Ga", 0.398, 0.2742, 0.9143], ["O", 0.4381, 0.2986, 0.3021], ["Ga", 0.072, 0.7305, 0.1538], ["Ga", 0.6286, 0.9399, 0.1065], ["O", 0.4912, 0.9968, 0.0955], ["O", 0.7196, 0.8799, 0.2523], ["O", 0.7993, 0.6545, 0.0617], ["O", 0.3377, 0.1052, 0.2128], ["Si", 0.6763, 0.6025, 0.0998], ["O", 0.1034, 0.3789, 0.7903], ["O", 0.0132, 0.678, 0.0136], ["Ga", 0.8192, 0.0046, 0.2413], ["Si", 0.2983, 0.5923, 0.1717], ["O", 0.4398, 0.2073, 0.0347], ["O", 0.45, 0.7316, 0.899], ["O", 0.2843, 0.9785, 0.7949], ["O", 0.5941, 0.097, 0.597], ["Si", 0.547, 0.2232, 0.3227], ["Ga", 0.9969, 0.6342, 0.6209], ["O", 0.9932, 0.0346, 0.0593], ["O", 0.511, 0.5024, 0.2848], ["O", 0.9998, 0.9886, 0.5436], ["O", 0.601, 0.6099, 0.9926], ["O", 0.2917, 0.2002, 0.8426], ["Si", 0.3991, 0.4272, 0.3095], ["O", 0.8003, 0.1079, 0.3475], ["O", 0.3949, 0.02, 0.5646], ["Ga", 0.6859, 0.3851, 0.5098], ["O", 0.2269, 0.7562, 0.9367], ["Si", 0.5032, 0.6376, 0.2822], ["O", 0.0815, 0.7034, 0.7487], ["O", 0.1709, 0.6268, 0.1896], ["Si", 0.9752, 0.126, 0.5718], ["O", 0.0172, 0.8949, 0.8848], ["O", 0.6448, 0.2931, 0.3877], ["O", 0.9125, 0.2837, 0.8238], ["Si", 0.9078, 0.5881, 0.0065], ["O", 0.0657, 0.7922, 0.449], ["Si", 0.5828, 0.7297, 0.9332], ["O", 0.643, 0.9013, 0.455], ["O", 0.8363, 0.3629, 0.4539], ["Ga", 0.3385, 0.3573, 0.5433], ["O", 0.3039, 0.5721, 0.8396], ["Si", 0.3913, 0.491, 0.7686], ["O", 0.2124, 0.8692, 0.5958], ["O", 0.3831, 0.6747, 0.2386], ["O", 0.9438, 0.6187, 0.4634], ["O", 0.9206, 0.4697, 0.0731], ["O", 0.3431, 0.6007, 0.0443], ["O", 0.9621, 0.7145, 0.2618], ["O", 0.6312, 0.8297, 0.0047], ["O", 0.7512, 0.9094, 0.6551], ["Ga", 0.1406, 0.9222, 0.4793], ["Ga", 0.7226, 0.1967, 0.1175], ["Si", 0.8148, 0.1929, 0.8753], ["Ga", 0.7378, 0.7569, 0.6936], ["O", 0.4316, 0.2462, 0.5705], ["Ga", 0.4966, 0.718, 0.7124], ["O", 0.9573, 0.9512, 0.2534], ["O", 0.886, 0.7462, 0.6429], ["Si", 0.2553, 0.0742, 0.8811], ["O", 0.8584, 0.8361, 0.425], ["O", 0.1245, 0.0899, 0.2081], ["O", 0.6006, 0.1857, 0.2058], ["Si", 0.2246, 0.105, 0.2922], ["Ga", 0.7997, 0.255, 0.3511], ["O", 0.6256, 0.5169, 0.4894], ["O", 0.3467, 0.7528, 0.6927], ["Si", 0.6191, 0.6468, 0.4753], ["O", 0.2943, 0.0488, 0.0046], ["O", 0.8429, 0.1298, 0.5938]]}, "run_times": ["r²SCAN and HSE06 on the channel's crystal in our DFT code (8 atoms): 44 s on 16 vCPUs (Intel Xeon).", "melt, quench and vibrations of the glass with PET-MAD, 6 runs (121 atoms): 2,472 to 2,570 s each on 4 vCPUs (AMD EPYC).", "r²SCAN relaxation of the glass in our DFT code, 6 runs (121 atoms): 271 to 536 s each on 16 vCPUs (AMD EPYC, Intel Xeon).", "levels of the glass in our DFT code, once with HSE06 and twice with dielectric-dependent PBE0, 6 runs (121 atoms): 306 to 722 s each on 16 vCPUs (AMD EPYC).", "melt and quench of the insulator on the channel with PET-MAD, 10 runs (247 atoms): 637 to 1,507 s each on 16 vCPUs (AMD EPYC).", "r²SCAN relaxation of the stack in our DFT code, 10 runs (247 atoms): 247 to 859 s each on 16 vCPUs (AMD EPYC, Intel Xeon)."]}